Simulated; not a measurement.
{"formula": "Ba6O3NF2", "space_group": "C2/m", "property": "relaxed structure and formation energy", "method": {"name": "r²SCAN", "program": "dft", "known_error": "On oxides and halides in our tests, it missed measured formation enthalpies by 0.07 eV per atom and volumes by 1% on average. Its competing phases and elements may have used any of our builds. Put on one zero, their energies agreed within 0.13 meV per atom in nine of ten, but about one magnetic run in fifty ended in another state."}, "notes": ["A learned potential took the relaxation's first steps, and DFT finished it. No distortion of lower symmetry was looked for, except any that an order of spins or orbitals brings, so the crystal may be unstable against one.", "The hull is built from a list of measured and predicted phases of these elements, in the same method. Most of those were relaxed by a learned potential and then loosely by DFT, which in a few left the potential's cell as it was.", "The states at the Fermi level are averaged over about 0.1 eV.", "A label such as Ba1 counts that element's sites, in the structure's order.", "The formation energy is relative to bcc Ba, O₂ molecules, N₂ molecules and F₂ molecules.", "Our list of phases has no other structure of this formula, so none was compared."], "values": {"formation_energy_eV_per_atom": -2.523, "energy_above_hull_meV_per_atom": 51, "cohesive_energy_eV_per_atom": 4.8, "band_gap_eV": 0.0, "states_at_fermi_level_per_eV_per_atom": 0.2, "unenhanced_sommerfeld_coefficient_mJ_per_K2_per_mol_of_atoms": 0.46, "density_g_per_cm3": 5.88, "volume_Å3_per_atom": 21.73, "magnetic_order": "none", "dimensions_of_bonding": 3, "is_polar": false, "nearest_neighbours_Å": {"Ba–O": 2.68, "Ba–N": 2.75, "Ba–F": 2.85}, "neighbours": {"Ba1": "3 O (2 at 2.68 and 1 at 2.85 Å), 1 N at 2.75 Å and 2 F at 2.85 Å [BaO₃NF₂ octahedron]", "Ba2": "3 O (1 at 2.70, 1 at 2.71 and 1 at 2.89 Å), 1 N at 2.76 Å and 2 F at 2.85 and 2.89 Å [BaO₃NF₂ octahedron, angles 86 to 92°]", "O1": "6 Ba (4 at 2.71 and 2 at 2.85 Å)", "O2": "6 Ba (2 at 2.68, 2 at 2.70 and 2 at 2.89 Å)", "N": "6 Ba (2 at 2.75 and 4 at 2.76 Å)", "F": "6 Ba (4 at 2.85 and 2 at 2.89 Å)"}, "shortest_distances_of_other_pairs_Å": {"Ba–Ba": 3.79}, "lowest_mixture_of_other_formulas": [{"formula": "BaO", "space_group": "Fm-3m", "share_of_atoms": 0.5, "formation_energy_eV_per_atom": -2.759, "structure_is_from": "the Materials Project"}, {"formula": "BaF2", "space_group": "Fm-3m", "share_of_atoms": 0.25, "formation_energy_eV_per_atom": -4.183, "structure_is_from": "the Materials Project"}, {"formula": "Ba2N", "space_group": "R-3m", "share_of_atoms": 0.25, "formation_energy_eV_per_atom": -0.59, "structure_is_from": "the Materials Project"}], "energy_above_that_mixture_meV_per_atom": 51}, "structure": {"cell": {"a": 6.829, "b": 11.854, "c": 6.844, "beta": 109.73}, "sites": [["Ba", "4i", 0.2621, 0, 0.7533], ["Ba", "8j", 0.2461, 0.3401, 0.7629], ["O", "2a", 0, 0, 0], ["O", "4g", 0, 0.3408, 0], ["N", "2d", 0, 0.5, 0.5], ["F", "4h", 0, 0.1692, 0.5]], "relaxed_in": "r²SCAN", "before_relaxation": {"source": "a calculated one from the Alexandria database", "space_group": "C2/m", "cell": {"a": 6.924, "b": 12.03, "c": 6.938, "beta": 109.77}, "sites": [["Ba", "4i", 0.2636, 0, 0.7531], ["Ba", "8j", 0.2455, 0.341, 0.7636], ["O", "2a", 0, 0, 0], ["O", "4g", 0, 0.3411, 0], ["N", "2d", 0, 0.5, 0.5], ["F", "4h", 0, 0.1693, 0.5]]}}, "notes_on_the_results": {"notes": ["Through its 3 O, 1 N and 2 F, each Ba shares edges with 12 Ba, and corners with 6 Ba (Ba–N/O/F–Ba 176 to 180°).", "No moments survive from a start with parallel spins.", "Its Fermi level lies about 0.7 eV above a gap of about 1.1 eV, with 1 electron between them for every 12 atoms."]}, "run_times": {"relaxation_and_ground_state": ["The learned potential PET-MAD, first guess at the structure, which DFT may not use (12 atoms): 11 s on 4 vCPUs (AMD EPYC).", "r²SCAN single point, 2 runs (12 atoms): 11 s (5×5×5 k-mesh, light settings) and 18 s (36 k-points, spin-polarised) on 4 vCPUs (AMD EPYC).", "r²SCAN single point, 2 runs (12 atoms): 10 s (5×5×5 k-mesh, spin-polarised, light settings) and 16 s (360 k-points) on 16 vCPUs (AMD EPYC).", "r²SCAN relaxation (12 atoms, 160 k-points, 6 steps): 16 s on 16 vCPUs (AMD EPYC).", "r²SCAN single point with band energies (12 atoms, 192 k-points, bands at 272 k-points): 22 s on 16 vCPUs (AMD EPYC).", "Together these used 20 vCPU-minutes."]}}